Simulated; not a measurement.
{"formula": "BiSeI", "space_group": "Pnma", "property": "relaxed structure and ground state", "method": {"name": "PBE", "program": "VASP 6.6.1", "in_general": "The crystal is relaxed with density functional theory in VASP, a plane-wave PAW code, using PBE, a GGA functional, with spin. DFT starts from a learned potential's guess (PET-MAD or PET-OMat) where that lies near the starting structure, and from the starting structure too where the guess goes far. A few collinear magnetic orders are tried wherever a moment survives, and the relaxation keeps the starting symmetry unless such an order lowers it. All this is at 0 K, for perfectly ordered crystals, without zero-point energy, spin–orbit coupling, a Hubbard U or long-range dispersion forces. VASP gives the energies, forces and stresses, and our own optimiser moves the atoms and the cell, with the stress corrected for the finite cutoff.", "caveats": ["Spin–orbit coupling, which is left out, may narrow or close this gap. In our tests on 266 insulators with bismuth, pooled over methods from PBE and r²SCAN to hybrids and G₀W₀, it took 0.45 eV off the gap in the median, and up to 1.7."]}, "structure": {"cell": {"a": 8.825, "b": 4.253, "c": 12.113}, "sites": [["Bi", "4c", 0.1025, 0.25, 0.1236], ["Se", "4c", 0.3201, 0.25, 0.4716], ["I", "4c", 0.0441, 0.25, 0.7039]], "relaxed_in": "PBE", "starting_structure": "a measured one from the Crystallography Open Database", "before_relaxation": {"space_group": "Pnma", "cell": {"a": 8.697, "b": 4.221, "c": 10.574}, "sites": [["Bi", "4c", 0.1285, 0.25, 0.1275], ["Se", "4c", 0.3306, 0.25, 0.4485], ["I", "4c", 0.0149, 0.25, 0.6718]]}}, "values": {"volume_Å3_per_atom": 37.88, "density_g_per_cm3": 6.06, "formation_energy_eV_per_atom": -0.42, "band_gap_eV": 1.57, "least_direct_gap_eV": 1.61, "magnetic_order": "none"}, "measured": ["Measured at an unlisted temperature: a = 8.697 Å, b = 4.221 Å and c = 10.574 Å (Braun and DiSalvo, Acta Crystallographica C, 2000; COD 2010577). The relaxed volume is 17.1% larger. In the measured cell, the relaxed fractional coordinates put every atom within 0.43 Å of its measured place."], "notes_on_the_results": {"notes": ["Relaxed BiSeI: space group Pnma, 12 atoms in the primitive cell, 37.88 Å³ per atom, 6.06 g/cm³", "Neighbours: Bi has 3 Se (1 at 2.75 and 2 at 2.89 Å) and 4 I (2 at 3.25 and 2 at 3.90 Å). Se has 3 Bi (1 at 2.75 and 2 at 2.89 Å). I has 4 Bi (2 at 3.25 and 2 at 3.90 Å, the nearest two 82° apart).", "The strongest bonds, judged by their lengths, form chains, and the shortest contact between those is Se–I at 3.72 Å.", "DFT ends in this structure from a learned potential's guess, which lay near the starting structure.", "Formation energy: −0.420 eV per atom, from rhombohedral Bi (space group R-3m), trigonal Se (space group P3_121) and solid I₂ (space group Cmce).", "Magnetism: no moments survive from a start with parallel spins.", "Band gap (PBE): 1.57 eV, indirect, from a point near k = (0, 0, 0.33) to a point near k = (0.25, 0, 0.3). At their nearest, the two edges' k-points lie 0.18 Å⁻¹ apart. The least direct gap is 1.61 eV, at a point near k = (0.21, 0, 0.29). Spin–orbit coupling, which is left out, may narrow or close this gap. In our tests on 266 insulators with bismuth, pooled over methods from PBE and r²SCAN to hybrids and G₀W₀, it took 0.45 eV off the gap in the median, and up to 1.7. Here k is in the reciprocal axes of the conventional cell."]}, "run_times": {"this_calculation": ["VASP, PBE single point (12 atoms, 12 k-points, spin-polarised, light settings): 53 s on 16 vCPUs (AMD EPYC).", "The learned potential PET-OMat, finite-difference Hessian to precondition DFT's relaxation, 3 runs (12 atoms): 8 to 9 s each on 4 vCPUs (AMD EPYC), summing to 26 s.", "VASP, PBE relaxation, 3 runs (12 atoms): from 2.6 min (12 k-points, 3 steps) to 5.6 min (48 k-points, 4 steps) on 16 vCPUs, summing to 12 min.", "VASP, PBE single point with band energies (12 atoms, 30 k-points, bands at 90 k-points): 3.2 min on 16 vCPUs (Intel Xeon).", "Together these used 4.4 vCPU-hours."]}}